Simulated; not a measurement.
{"formula": "Ag2ZnSnTe4", "space_group": "I-4", "property": "point defect", "of": {"defect": "Li on Zn's site"}, "method": {"name": "HSE06 supercell at one k-point, with the atoms held where r²SCAN+rVV10 left them after a search in PBEsol, and corrected for its size", "program": "VASP 6.6.1, with our DFT code for the band gap and the permittivities, and pydefect 0.10.1 for the correction"}, "notes": ["Charges from +1 to −1 were calculated, in a supercell of 48 atoms whose images lie 11.8 Å apart. There, at one mean-value k-point, away from Γ, VASP relaxed eight defect structures with PBEsol, and then, with r²SCAN+rVV10, the best at each charge that the defect held. A relaxation stops, often at its first step in the second functional, once it is predicted to gain under 4 meV more in the first or 8 meV in the second, and that gain is counted. One that runs out of steps may have up to 50 meV left. The size correction (after Kumagai and Oba) uses a static permittivity of 11.2 to 11.9 by axis, from our DFT code's perturbation theory with r²SCAN. That functional gives this crystal a direct gap of only 0.45 eV, so the permittivity is a rough one, from a coarse k-mesh that avoids the points of high symmetry.", "Only the nearest neighbours are listed, so longer bonds may be left out.", "A shallow level's depth isn't the hybrid's own, since the model takes its mass and permittivity from the study in r²SCAN.", "The remaining notes are on the crystal's structure and ground state.", "The ground state's two gaps alone don't show whether spin–orbit coupling has inverted the bands.", "r²SCAN+rVV10 puts Cu's and Ag's filled d levels too high, so such a compound's gap is typically 0.6 to 1.1 eV too narrow, and can close.", "With spin–orbit coupling a gap in r²SCAN+rVV10 is usually too narrow, unless the bands are inverted, so it needn't be nearer the real one than the gap without."], "caution": "Some of these results are doubtful; see the notes after them.", "values": {"host_band_gap_eV": 0.88, "stable_charges": [0, -1], "transition_levels": [{"charges": "0/-1", "above_valence_band_eV": 0.04, "below_conduction_band_eV": 0.84, "kind": "shallow acceptor"}]}, "structure": {"cell": {"a": 6.388, "c": 12.38}, "sites": [["Ag", "2a", 0, 0, 0], ["Ag", "2c", 0, 0.5, 0.25], ["Zn", "2b", 0, 0, 0.5], ["Sn", "2d", 0, 0.5, 0.75], ["Te", "8g", 0.241, 0.2419, 0.3806]], "relaxed_in": "r²SCAN+rVV10", "starting_structure": "a calculated one, made by putting other elements into a structure from the Materials Project or the Crystallography Open Database and relaxing it with the learned potential PET-OMat"}, "ground_state": {"method": "r²SCAN+rVV10", "program": "our DFT code", "energy_above_hull_meV_per_atom": 18, "magnetic_order": "none"}, "notes_on_the_results": {"notes": ["VASP then ran HSE06 on two of the defect's structures and on the perfect cell, with the atoms held. Those are the states that were stable in r²SCAN or might become so, and the hybrid hasn't tested any other charge. The valence-band top is the perfect cell's highest level, moved by r²SCAN's step from its k-point to the true top, and the gap of 0.9 eV is HSE06's by our DFT code. These values leave out spin–orbit coupling, which narrows the ground state's gap by 0.18 eV.", "As the Fermi level rises through the gap, the defect's charge goes from 0 to −1. (0/−1) is shallow: no deeper state of its hole was found, and a hydrogen-like model with a calculated band mass of 0.41 free-electron masses binds it by roughly 0.043 eV. No positive state was found to be stable in the gap.", "Counting from the valence-band top, the study from r²SCAN+rVV10's energies, in the same gap, has (0/−1) shallow, about 0.043 eV from the valence-band top by a hydrogen-like model.", "At a charge of −1, it has 4 Te at 2.67 Å, where Zn had 4 Te at 2.63 Å.", "In HSE06 some of the charge is in a band at a charge of 0, so that state is left out.", "These further numbers aren't settled. A state at a charge of 0 isn't counted, since some of the charge is in a band. If it is counted, then by HSE06's own states, at 0 and −1, (0/−1) lies 0.03 eV above the valence-band top. The energy of so spread a hole depends on the cell. At its one k-point, the perfect crystal's highest filled level lies 0.22 eV below the valence-band top, and the hole gains up to 0.09 eV by exchange with itself."], "on_the_method": {"known_error": "Only two deep acceptors' levels were checked, which were 0.06 and 0.13 eV deeper than measured."}}, "run_times": {"this_property": ["Our DFT code, r²SCAN single point, 2 runs (8 atoms): 10 s (36 k-points) and 22 s (144 k-points) on 4 vCPUs.", "Our DFT code, r²SCAN single point with band energies, 2 runs (8 atoms, 5×5×5 k-mesh): 15 s (bands at 3 k-points) and 41 s (bands at 80 k-points) on 4 vCPUs.", "Our DFT code, HSE06 single point with band energies (8 atoms, 75 k-points, bands at 1 k-point): 80 s on 16 vCPUs (AMD EPYC).", "Our DFT code, HSE06 single point (8 atoms, 75 k-points): 65 s on 16 vCPUs (AMD EPYC).", "Our DFT code, r²SCAN single point with band energies (8 atoms, 75 k-points, bands at 4 k-points): 7 s on 4 vCPUs (Intel Xeon 6975P-C).", "Our DFT code, r²SCAN DFPT permittivity and Born charges with their ground state (8 atoms, 32 k-points): 1.8 min on 16 vCPUs (AMD EPYC).", "Our DFT code, r²SCAN DFPT Γ-point phonons with their ground state (8 atoms, 32 k-points): 62 min on 4 vCPUs (Intel Xeon Platinum 8488C).", "pydefect, finite-size charge corrections, 8 runs: 2 to 3 s each on 4 vCPUs (AMD EPYC), summing to 19 s.", "Its runs, timed or not, include those on the perfect crystal, and the semilocal search for the defect's structures."]}}